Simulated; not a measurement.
{"formula": "YZnInTe3", "space_group": "Pnma", "property": "effective masses", "method": {"name": "r²SCAN+rVV10 without spin–orbit coupling or phonons, as the bare bands' conductivity masses, averaged over each edge's carriers at 300 K", "program": "The DFT code and BoltzTraP2 26.3.1", "known_error": "In our tests against HSE06 with spin–orbit coupling, r²SCAN's mean masses were 8% off for the electrons of 12 semiconductors and 13% off for the holes of nine, which were mostly too light."}, "notes": ["A carrier's mass is the harmonic mean over directions.", "The distance to the next band is the least at one k-point, among the states within 0.1 eV of the edge.", "Spin–orbit coupling on its heavy atoms can change the masses markedly.", "Coordinates of k are in the reciprocal axes of the conventional cell.", "The remaining notes are on the crystal's structure and ground state.", "Without spin–orbit coupling, a narrow gap in r²SCAN+rVV10 of a compound of Sb, Te, Hg or Tl can be too wide as well as too narrow."], "structure": {"cell": {"a": 11.464, "b": 4.308, "c": 14.998}, "sites": [["Y", "4c", 0.0162, 0.25, 0.2458], ["Zn", "4c", 0.2376, 0.25, 0.7157], ["In", "4c", 0.2739, 0.25, 0.0056], ["Te", "4c", 0.0469, 0.25, 0.6156], ["Te", "4c", 0.264, 0.25, 0.3264], ["Te", "4c", 0.4202, 0.25, 0.6086]], "relaxed_in": "r²SCAN+rVV10", "starting_structure": "a calculated one from the Open Quantum Materials Database"}, "values": {"electron_mass_mₑ": 0.5, "electron_masses_by_direction_mₑ": {"along b": 0.39, "along c": 0.44, "along a": 0.87}, "electron_density_of_states_mass_mₑ": 1.3, "effective_density_of_conduction_states_at_300_K_per_cm3": 3.8e+19, "conduction_bottom_at": "zone-boundary point k = (0, 0.5, 0.5)", "distance_to_the_next_conduction_band_eV": 0.0, "hole_mass_mₑ": 0.53, "hole_masses_by_direction_mₑ": {"along b": 0.46, "along c": 0.46, "along a": 0.75}, "hole_density_of_states_mass_mₑ": 0.84, "effective_density_of_valence_states_at_300_K_per_cm3": 1.9e+19, "valence_top_at": "near k = (0, 0, 0.39)", "distance_to_the_next_valence_band_eV": 0.0}, "ground_state": {"method": "r²SCAN+rVV10", "program": "dft", "energy_above_hull_meV_per_atom": 36, "magnetic_order": "none"}, "notes_on_the_results": {"notes": ["Two bands meet at the conduction bottom, to within 5 meV."]}, "run_times": {"this_property": ["r²SCAN+rVV10 single point with band energies, 6 runs (24 atoms, 12 k-points): from 18 s (bands at 24 k-points) to 3.2 min (bands at 320 k-points) on 16 vCPUs (AMD EPYC), summing to 12 min.", "r²SCAN+rVV10 single point with band energies (24 atoms, 12 k-points, bands at 1 k-point): 25 s on 4 vCPUs (AMD EPYC).", "BoltzTraP2, band interpolation and Boltzmann transport (24 atoms, 10 bands, 628 irreducible k-points): 8 s on 4 vCPUs (Intel Xeon).", "Together these used 3.2 vCPU-hours."]}}